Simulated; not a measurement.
{"formula": "KAuNpSe3", "space_group": "Cmcm", "property": "effective masses", "method": {"name": "r²SCAN+rVV10 without spin–orbit coupling or phonons, as the bare bands' conductivity masses, averaged over each edge's carriers at 300 K", "program": "The DFT code and BoltzTraP2 26.3.1", "known_error": "We have no test on magnets or on bands as narrow as its electrons', whose masses depend strongly on the functional, and whose real carriers often hop as small polarons."}, "notes": ["A carrier's mass is the harmonic mean over directions.", "The distance to the next band is the least at one k-point, among the states within 0.1 eV of the edge.", "A density-of-states mass is that of one band with both spins which would hold as many carriers.", "The moments are held in their order, which a real crystal may have lost at 300 K. Another order, even of nearly the same energy, can halve or double a heavy mass.", "In reality an actinide's 5f bands are much changed by spin–orbit coupling and by correlation, which are left out, so the figures for any edge that is made of them are only a rough guide.", "Coordinates of k are in the reciprocal axes of the conventional cell.", "The remaining notes are on the crystal's structure and ground state.", "A partly filled 5f shell has several states in r²SCAN, and a calculation can end in one that is up to 0.1 eV per atom above the lowest, with another gap and another ranking of the magnetic orders.", "The ground state's moments on neptunium are the spins alone, without the orbital moments that spin–orbit coupling brings. The real moments on neptunium, and their order, may be quite different, or they may vanish.", "r²SCAN puts the filled 5f levels of neptunium too high and the empty ones too low, so the real gap may be much wider than r²SCAN's.", "r²SCAN+rVV10 can choose the wrong magnetic order, or give one to a crystal that really has none."], "caution": "Some of these results are doubtful; see the notes after them.", "values": {"electron_mass_mₑ": 4.6, "electron_masses_by_direction_mₑ": {"along a": 2.4, "along c": 5.2, "along b": 29}, "electron_density_of_states_mass_mₑ": 6.8, "effective_density_of_conduction_states_at_300_K_per_cm3": 4.4e+20, "conduction_bottom_at": "near k = (0.47, 0, 0.38)", "distance_to_the_next_conduction_band_of_its_spin_eV": 0.0, "distance_to_the_conduction_bottom_of_the_other_spin_eV": 0.86, "hole_mass_mₑ": 1.0, "hole_masses_by_direction_mₑ": {"along a": 0.46, "along c": 1.5, "along b": 30}, "hole_density_of_states_mass_mₑ": 1.9, "effective_density_of_valence_states_at_300_K_per_cm3": 6.4e+19, "valence_top_at": "Γ", "distance_to_the_next_valence_band_of_its_spin_eV": 0.11, "distance_to_the_valence_top_of_the_other_spin_eV": 0.01}, "structure": {"cell": {"a": 4.169, "b": 14.374, "c": 10.67}, "sites": [["K", "4c", 0, 0.2492, 0.25], ["Au", "4c", 0, 0.5425, 0.25], ["Np", "4a", 0, 0, 0], ["Se", "4c", 0, 0.9276, 0.25], ["Se", "8f", 0, 0.3671, 0.5444]], "relaxed_in": "r²SCAN+rVV10", "starting_structure": "a calculated one from the Open Quantum Materials Database"}, "ground_state": {"method": "r²SCAN+rVV10", "program": "dft", "energy_above_hull_meV_per_atom": 0, "magnetic_order": "ferromagnetic", "kind_of_order_is_decided_in_this_method": false}, "notes_on_the_results": {"notes": ["HSE06 puts the conduction bottom near k = (0.35, 1, 0), so the electrons' masses may differ from these.", "The gap of these bands, 0.74 eV, is well under HSE06's, 1.37, so their edges may be other states than the real ones, or have other shapes.", "The remaining notes are on the crystal's structure and ground state.", "The magnetic order is undecided, since the states that were compared may fill their orbitals differently.", "An earlier run with moments ended about 28 meV per atom below the ground state that is given, in a state of the electrons that the final runs didn't find again. So the crystal's energy is probably too high by about that, and the differences between its magnetic orders are in doubt."]}, "run_times": {"this_property": ["r²SCAN+rVV10 single point with band energies, 7 runs (12 atoms, 144 k-points, spin-polarised): from 2.2 min (bands at 144 k-points) to 7.2 min (bands at 320 k-points) on 16 vCPUs, summing to 26 min.", "BoltzTraP2, band interpolation and Boltzmann transport (12 atoms, 16 bands, 637 irreducible k-points): 19 s on 4 vCPUs (Intel Xeon).", "Together these used 6.9 vCPU-hours."]}}